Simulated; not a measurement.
{"formula": "TmYb2(BO3)2", "space_group": "C2/m", "property": "relaxed structure and formation energy", "method": {"name": "r²SCAN", "program": "our DFT code", "known_error": "On compounds of trivalent lanthanides with 4f in the core in our tests, it missed measured volumes by 1.5% and five formation enthalpies by 0.1 eV per atom on average. Its competing phases and elements may have used any of our builds. Put on one zero, their energies agreed within 0.13 meV per atom in nine of ten, but about one magnetic run in fifty ended in another state."}, "notes": ["The values with spin–orbit coupling rest on a further run, with no atom moved and the spins started along c. All the others leave it out. The coupling's change in the states at the Fermi level is from a coarse mesh of k-points, which in our tests left it up to 0.06 per eV per atom off.", "The hull is built from a list of measured and predicted phases of these elements, in the same method. Most of those were relaxed by a learned potential and then loosely by DFT, which in a few left the potential's cell as it was.", "A label such as O1 counts that element's sites, in the structure's order.", "Our list of phases has no other structure of this formula, so none was compared.", "Tm is calculated as trivalent, with its 4f electrons held in the core, so their moment and levels are left out. Its PAW file is pslibrary's, regenerated with an added f projector that was set by agreement with VASP.", "Its values with spin–orbit coupling are our DFT code's without it, plus the changes that VASP finds in r²SCAN, since our DFT code can't add it with our PAW files that hold 4f electrons in the core.", "r²SCAN can give a metal moments that are too large, or that the real one lacks, and can choose the wrong order."], "caution": "Some of these results are doubtful; see the notes after them.", "values": {"formation_energy_eV_per_atom": -3.008, "energy_above_hull_meV_per_atom": 198, "band_gap_eV": 0.0, "states_at_fermi_level_per_eV_per_atom": 0.17, "unenhanced_sommerfeld_coefficient_mJ_per_K2_per_mol_of_atoms": 0.41, "density_g_per_cm3": 8.52, "volume_Å3_per_atom": 11.2, "magnetic_order_without_the_4f_moments_of_Tm": "antiferromagnetic", "kind_of_order_is_decided_in_this_method": true, "net_moment_without_the_4f_moments_of_Tm_μB_per_formula_unit": 0.0, "formation_energy_with_spin_orbit_eV_per_atom": -2.998, "band_gap_with_spin_orbit_eV": 0.0, "states_at_fermi_level_with_spin_orbit_per_eV_per_atom": 0.56, "dimensions_of_bonding": 3, "is_polar": false, "nearest_neighbours_Å": {"B–O": 1.4, "Tm–O": 2.16, "Yb–O": 2.4}, "neighbours": {"Tm": "6 O (2 at 2.16 and 4 at 2.29 Å) [TmO₆ octahedron, angles 68 to 112°]", "Yb": "9 O at 2.40 to 2.72 Å and 4 B (1 at 2.75, 1 at 3.04 and 2 at 3.08 Å) [2 more B at 3.62 Å]", "B": "3 O (1 at 1.40 and 2 at 1.41 Å) and 4 Yb (1 at 2.75, 1 at 3.04 and 2 at 3.08 Å)", "O1": "1 B at 1.40 Å, 1 Tm at 2.16 Å and 3 Yb (1 at 2.61 and 2 at 2.72 Å)", "O2": "1 B at 1.41 Å, 1 Tm at 2.29 Å and 3 Yb (1 at 2.40, 1 at 2.51 and 1 at 2.61 Å)"}, "shortest_distances_of_other_pairs_Å": {"Yb–Yb": 3.21, "Tm–Yb": 3.37}, "lowest_mixture_of_other_formulas": [{"formula": "Yb5O(BO3)3", "space_group": "Cm", "share_of_atoms": 0.632, "formation_energy_eV_per_atom": -3.158, "structure_is_by_analogy": true}, {"formula": "TmBO3", "space_group": "C2/c", "share_of_atoms": 0.194, "formation_energy_eV_per_atom": -3.434, "structure_is_by_analogy": true}, {"formula": "Tm2O3", "space_group": "Ia-3", "share_of_atoms": 0.131, "formation_energy_eV_per_atom": -4.015, "structure_is_from": "the Materials Project"}, {"formula": "YbB6", "space_group": "Pm-3m", "share_of_atoms": 0.044, "formation_energy_eV_per_atom": -0.491, "structure_is_from": "the Materials Project"}], "energy_above_that_mixture_meV_per_atom": 198}, "structure": {"cell": {"a": 8.938, "b": 4.985, "c": 6.457, "beta": 121.04}, "sites": [["Tm", "2a", 0, 0, 0], ["Yb", "4i", 0.2072, 0, 0.6876], ["B", "4i", 0.4585, 0, 0.2316], ["O", "4i", 0.2772, 0, 0.1332], ["O", "8j", 0.0501, 0.258, 0.3228]], "relaxed_in": "r²SCAN", "before_relaxation": {"source": "a calculated one from the Open Quantum Materials Database", "space_group": "P-1", "cell": {"a": 4.935, "b": 5.03, "c": 6.008, "alpha": 112.42, "beta": 91.29, "gamma": 117.47}, "sites": [["Tm", "1a", 0, 0, 0], ["Yb", "2i", 0.2688, 0.4558, 0.6783], ["B", "2i", 0.3187, 0.7689, 0.2385], ["O", "2i", 0.219, 0.0002, 0.3309], ["O", "2i", 0.2194, 0.5177, 0.3204], ["O", "2i", 0.4279, 0.1644, 0.8723]]}}, "notes_on_the_results": {"notes": ["DFT reaches this structure both by itself and after a learned potential has taken the relaxation's first steps. No distortion of lower symmetry was looked for, except any that an order of spins or orbitals brings, so the crystal may be unstable against one.", "The states at the Fermi level are averaged over about 0.1 eV. Its bands overlap so little that this average may be what gives it most of them, so they and the Sommerfeld coefficient are only rough.", "The crystal's relaxation began in space group P-1 with 11 atoms in the primitive cell, and ended within 0.03 Å of the higher symmetry of space group C2/m.", "Through its 6 O, Tm shares faces with 2 Yb, edges with 6 Yb, and corners with 6 B. Through its 9 O, Yb shares faces with 1 Tm and 1 Yb, edges with 3 Tm, 4 Yb and 3 B, and corners with 6 Yb and 3 B. Through its 3 O, B shares edges with 3 Yb, and corners with 3 Tm and 3 Yb.", "The formation energy is relative to hcp Tm (taken without spin, though weak 5d moments would lower that metal by about 25 meV per atom in r²SCAN with 4f frozen), fcc Yb, α-rhombohedral B and O₂ molecules.", "Holding 4f in the core leaves false steps in formation energy from one lanthanide to the next. In our tests against measurement, and relative to La₂O₃, the sesquioxides in plain r²SCAN are bound too weakly by 0.4 eV for each Pr, 0.25 for Nd and 0.1 for Sm, and too strongly by up to 0.1 for Tb to Er and 0.2 for Tm. Gd's and Lu's, with 4f in the valence, are 0.15 and 0.2 too weak on that scale. The steps are smaller in alloys. The energy above the hull mostly cancels these steps. r²SCAN binds trivalent Yb too weakly, by about 0.6 eV for each Yb atom beyond its usual error, and divalent YbCl₂ by 0.4, in our tests against measurement. A frozen 4f shell overstates the lanthanides' contraction.", "Any gap is under 0.05 eV, as the valence and conduction bands touch or nearly do. r²SCAN puts ytterbium's filled 4f states too high, which often closes a gap. In that functional the crystal's electrons nearly fill whole bands, so the real one may well be a semiconductor.", "In VASP's r²SCAN it has no gap with spin–orbit coupling, as the valence and conduction bands touch. Spin–orbit coupling's change in the states at the Fermi level is so large that it may come from a sharp peak in the density of states, and is then unreliable.", "Its moment on Yb probably comes from its 4f states lying too high, since divalent Yb has none."]}, "run_times": {"relaxation_and_ground_state": ["The learned potential PET-OMat, first guess at the structure, which DFT may not use (11 atoms): 14 s on 4 vCPUs (Intel Xeon).", "Our DFT code, r²SCAN single point, 3 runs (11 atoms): from 16 s (168 k-points, light settings) to 39 s (80 k-points, spin-polarised) on 4 vCPUs (Intel Xeon), summing to 80 s.", "Our DFT code, r²SCAN single point, 17 runs (spin-polarised): from 8 s (22 atoms, 90 k-points, light settings) to 2.7 min (22 atoms, 400 k-points) on 16 vCPUs, summing to 9.2 min.", "Our DFT code, r²SCAN relaxation, 11 runs: from 20 s (11 atoms, 144 k-points, spin-polarised, 2 steps) to 2.4 min (22 atoms, 168 k-points, spin-polarised, 8 steps) on 16 vCPUs (Intel Xeon), summing to 12 min.", "Our DFT code, r²SCAN single point with band energies, 3 runs (22 atoms, 400 k-points, spin-polarised): from 2.5 min (bands at 68 k-points) to 3.5 min (bands at 246 k-points) on 16 vCPUs (Intel Xeon), summing to 8.5 min."]}}